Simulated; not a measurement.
{"formula": "TlSrLaCuO5", "space_group": "P4mm", "property": "magnetic ordering temperature, exchange couplings and magnons", "method": {"name": "r²SCAN linear response, with a classical Monte Carlo", "program": "The DFT code and UppASD 6.0.2"}, "notes": ["The spins are turned slightly, with all the electrons free to relax, and the energy is mapped on E = −Σ J e·e over pairs of unit vectors, so a positive J favours parallel spins.", "The magnons are from linear spin-wave theory without anisotropy.", "The response leaves out the U with which the crystal was relaxed.", "The Curie–Weiss temperature is much rougher than an ordering temperature, and can have the wrong sign where couplings compete.", "A coupling's neighbours are the number of such pairs that an atom of its first site has, on average.", "With the same couplings, quantum spins S would have mean-field and Curie–Weiss temperatures (S + 1)/S times as large as these classical ones.", "The values leave out spin–orbit coupling.", "The remaining notes are on the crystal's structure and ground state.", "In our tests on ten oxides and oxychlorides of divalent Cu, the gap in r²SCAN with a U missed measured ones by 0.4 eV on average, and was from 1.0 too narrow to 0.4 too wide.", "r²SCAN+U can choose the wrong magnetic order, or give one to a crystal that really has none.", "Where Cu is beyond divalent, the gap and the moments can be false: r²SCAN with a U gave both to LaCuO₃, whose films are paramagnetic metals (Wang et al., arXiv:2504.07369, 2025)."], "caution": "Some of these results are doubtful; see the notes after them.", "values": {"neel_temperature_K": 259, "mean_field_temperature_K": 444, "curie_weiss_temperature_K": -285, "model_keeps_the_order": true, "magnon_bandwidth_meV": 491, "fastest_magnon_speed_km_per_s": 160, "slowest_magnon_speed_km_per_s": 34, "mean_spins_with_what_they_induce_μB": {"Cu": 0.63}, "chief_couplings": [{"pair": "Cu–Cu", "distance_Å": 3.78, "neighbours": 4, "spins": "opposed", "J_meV": -20.8}, {"pair": "Cu–Cu", "distance_Å": 5.35, "neighbours": 4, "spins": "parallel", "J_meV": 7.5}, {"pair": "Cu–Cu", "distance_Å": 7.56, "neighbours": 4, "spins": "parallel", "J_meV": -2.9}, {"pair": "Cu–Cu", "distance_Å": 8.46, "neighbours": 8, "spins": "opposed", "J_meV": -1.4}, {"pair": "Cu–Cu", "distance_Å": 8.84, "neighbours": 2, "spins": "opposed", "J_meV": -0.36}, {"pair": "Cu–Cu", "distance_Å": 10.7, "neighbours": 4, "spins": "parallel", "J_meV": 1.1}]}, "structure": {"cell": {"a": 3.782, "c": 8.835}, "sites": [["Tl", "1a", 0, 0, 0], ["Sr", "1b", 0.5, 0.5, 0.2883], ["La", "1b", 0.5, 0.5, 0.6985], ["Cu", "1a", 0, 0, 0.4926], ["O", "1a", 0, 0, 0.2311], ["O", "1a", 0, 0, 0.7671], ["O", "1b", 0.5, 0.5, 0.984], ["O", "2c", 0.5, 0, 0.5107]], "relaxed_in": "r²SCAN+U (U = 3 eV on Cu)", "starting_structure": "a calculated one from the Materials Project"}, "ground_state": {"method": "r²SCAN+U", "program": "dft", "energy_above_hull_meV_per_atom": 7, "magnetic_order": "antiferromagnetic"}, "notes_on_the_results": {"notes": ["In this calculation it is an insulator.", "All of one atom's couplings add up to: Cu +115 meV. In such a sum each counts as positive where it favours this order. The model fades them out between 7 and 14 Å, and each sum is of the faded ones, though the chief couplings are given whole. In the model, parallel spins lie 94 meV per spin above this order, with the structure held.", "In the model this order is stable against every small turn, so no spiral, canting or other order lies lower.", "In one direction its order has next to no stiffness, since its layers or chains are hardly coupled or since couplings cancel, and a lone layer or chain of such spins never quite orders. So the Monte Carlo's figure is only an estimate: the temperature at which the order spreads across the finite sample that was simulated, or across one of its layers. Whether and where the real crystal orders would depend on its anisotropy and on quantum fluctuations, which are left out.", "The response is on a k-mesh of 147 points, with a smearing of 0.05 eV.", "On Cu, r²SCAN's magnons are probably too high, as Sr₂CuO₂Cl₂'s are by nearly half."]}, "run_times": {"this_property": ["r²SCAN single point (18 atoms, 75 k-points, spin-polarised, light settings): 70 s on 4 vCPUs (Intel Xeon).", "r²SCAN single point with exchange couplings (18 atoms, 147 k-points, spin-polarised): 11 min on 16 vCPUs (Intel Xeon).", "UppASD, classical Heisenberg Monte Carlo temperature scan with the model's ground state and spin waves (2 spins and 94 couplings per cell, supercells of some thousands of spins): 2.1 min on 2 vCPUs (AMD EPYC).", "Together these used 3.0 vCPU-hours."]}}